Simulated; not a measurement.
{"formula": "Ni3P", "space_group": "I-4", "property": "vacancy", "of": {"defect": "Ni vacancy", "site": ["Ni", "8g", 0.0327, 0.1344, 0.2264], "charge": 0}, "method": {"name": "r²SCAN supercell, relaxed in a fixed cell", "program": "dft", "known_error": "In 25 pure metals the vacancy's energy was 0.3 eV from the measured one on average and up to 1.1 eV off; no alloy or metallic compound was checked, and of magnetic compounds only two oxides, whose O vacancies were 0.3 and 0.9 eV too high."}, "notes": ["It is in a supercell of 96 atoms that repeats every 9.9 Å.", "In the compound the chemical potential of Ni is at most its element's, and wherever it is lower, the vacancy costs less by as much.", "An element's sites are numbered in the order in which the structure lists them."], "structure": {"cell": {"a": 8.866, "c": 4.328}, "sites": [["Ni", "8g", 0.0327, 0.1344, 0.2264], ["Ni", "8g", 0.0768, 0.6118, 0.0084], ["Ni", "8g", 0.1675, 0.7204, 0.4953], ["P", "8g", 0.0487, 0.2149, 0.7309]], "relaxed_in": "r²SCAN", "starting_structure": "a measured one from the Crystallography Open Database"}, "values": {"formation_energy_with_its_atom_put_in_its_element_eV": 0.69, "the_same_with_no_atom_moved_eV": 0.82, "element_as": "ferromagnetic fcc Ni (space group Fm-3m)", "change_of_net_moment_muB": 0.0}, "ground_state": {"method": "r²SCAN", "program": "dft", "energy_above_hull_meV_per_atom": 0, "magnetic_order": "none"}, "notes_on_the_results": {"notes": ["Of the sites that DFT relaxed, the cheapest is Ni1.", "Relaxing moves the nearest atoms: 4 P by 0.03 Å inwards on average; 7 Ni by 0.02 to 0.13 Å inwards.", "A learned potential (PET-OMat) gave DFT its first guesses, and found no other low minimum by pushing the atoms around this vacancy. Also relaxed: Ni3, 0.17 eV higher (its largest move is Ni's 0.16 Å); Ni2 from its first guess, 0.27 eV higher (its largest move is Ni's 0.15 Å); Ni2 from a pushed guess, 0.72 eV higher (its largest move is P's 1.34 Å and its shortest new contact is Ni–P at 2.30 Å). That comparison is only on the relaxation's coarser k-points."]}, "run_times": {"this_property": ["The learned potential PET-OMat, relaxations of a supercell with a vacancy (95 atoms, 3 defect positions): 43 s on 16 vCPUs (AMD EPYC).", "r²SCAN relaxation in a fixed cell, 2 runs (95 atoms, 18 k-points, 4 steps): 6 s each on one H100 GPU.", "r²SCAN relaxation in a fixed cell, 3 runs (18 k-points): from 2.5 min (95 atoms, 4 steps) to 3.5 min (96 atoms, 5 steps) on 16 vCPUs (AMD EPYC), summing to 8.8 min.", "r²SCAN single point, 13 runs: from 79 s (16 atoms, 1,050 k-points) to 14 min (95 atoms, 175 k-points) on 16 vCPUs, summing to 63 min.", "r²SCAN single point (16 atoms, 108 k-points): 25 s on 4 vCPUs (AMD EPYC 9R45).", "Together these used 19 vCPU-hours and 12 s of an H100.", "Its runs, timed or not, include those on the perfect crystal, but not any shared ones behind its element's energy."]}}